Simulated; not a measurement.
{"formula": "Pb6Se5", "space_group": "C2/m", "property": "orbital make-up of the electronic states", "method": {"name": "r²SCAN+rVV10, with Löwdin's projections of the states", "program": "our DFT code", "known_error": "In our tests on 61 crystals, our DFT code and VASP agreed within 0.05 eV on a centre and 1 point on a share nine times in ten, but another choice of orbitals often changes a share by 10 to 60% of itself, and typically moves a centre by 0.1 eV, or by 0.3 for an early metal's d and 0.7 for a metal's p."}, "notes": ["Our DFT code projects the states on free atoms' orbitals, made orthogonal by Löwdin's method, and our own script averages over energy, so counts and shares are approximate.", "A shell's centre is the mean energy of the middle 80% of its filled states, over all its element's atoms, and its marks are the means around their 10% and 90% points. Its count includes its share of the bonds, so a formally empty shell has one too.", "Energies are from the Fermi level, and states are counted down to −17 eV. A shell may have gaps between its marks, so its centre is a mean and needn't be a level. Weight in a distant band can pull a mark far out, and the centre too.", "Densities of states are of both spins, and are converged to about 5%, except beside narrow peaks and in dips. Those at the Fermi level are averaged over about 0.1 eV, so beside a steep edge they take in its tail.", "The rest of the states lies in shells that aren't named, such as most elements' outer s, or in no orbital, as between the atoms.", "These states are calculated without spin–orbit coupling, which would split Pb 6p and Se 4p."], "structure": {"cell": {"a": 7.348, "b": 12.75, "c": 7.431, "beta": 109.3}, "sites": [["Pb", "4i", 0.2624, 0, 0.7514], ["Pb", "8j", 0.2341, 0.3424, 0.736], ["Se", "2a", 0, 0, 0], ["Se", "4g", 0, 0.3239, 0], ["Se", "4h", 0, 0.1653, 0.5]], "relaxed_in": "r²SCAN+rVV10", "starting_structure": "a calculated one from the Alexandria database"}, "values": {"filled_shells": {"Pb 6s": {"electrons_per_atom": 1.9, "centre_eV": -8.35, "lower_mark_eV": -10.2, "upper_mark_eV": -2.9}, "Pb 6p": {"electrons_per_atom": 1.7, "centre_eV": null, "lower_mark_eV": null, "upper_mark_eV": -1.0}, "Se 4p": {"electrons_per_atom": 4.5, "centre_eV": -3.27, "lower_mark_eV": -6.5, "upper_mark_eV": -1.8}}, "states_at_the_fermi_level_per_eV_per_atom": 0.079, "mean_states_per_eV_per_atom_in_ranges_from_the_fermi_level": {"−1.5 to 0 eV": 0.17, "−0.3 to 0 eV": 0.13, "0 to 0.3 eV": 0.14, "0 to 1.5 eV": 0.42}, "shares_at_the_fermi_level_percent": {"Pb 6p": 72, "Se 4p": 16, "Pb 6s": 5, "the rest": 7}, "states_at_the_fermi_level_per_eV_per_atom_of_its_element": {"Pb 6s": 0.008, "Pb 6p": 0.1, "Se 4p": 0.027}}, "ground_state": {"method": "r²SCAN+rVV10", "program": "our DFT code", "energy_above_hull_meV_per_atom": 110, "magnetic_order": "none"}, "notes_on_the_results": {"notes": ["Part of Pb 6p lies far down, among the s bands, which pull its lower mark down to −11.9 eV, and can pull its centre too, which comes out at −4.09 eV, so neither is given as a value.", "Within 1.5 eV of the Fermi level the density of states, per eV and atom and averaged over about 0.1 eV, is highest (0.62) at +1.10 eV. Within 1.5 eV of the Fermi level it is lowest (0.005) at −1.05 eV.", "The remaining notes are on the crystal's structure and ground state.", "Spin–orbit coupling takes the ground state's density of states at the Fermi level from 0.08 to 0.15 per eV per atom."]}, "run_times": {"this_property": ["Our DFT code, r²SCAN+rVV10 single point with density of states (11 atoms, 180 k-points, 1,210-point k-mesh for the density of states): 52 s on 16 vCPUs (AMD EPYC)."]}}